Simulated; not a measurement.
{"formula": "BaPbCu2F8", "space_group": "I422", "property": "orbital make-up of the electronic states", "method": {"name": "r²SCAN+U (U = 3 eV on Cu), with Löwdin's projections of the states", "program": "our DFT code", "known_error": "In our tests on eleven compounds of Cr to Ni, VASP's U, which acts on other orbitals than our DFT code's, gave the d states 1 to 9 points more of the valence edge, in one made the lowest empty state another band's, and moved the d states' centre up by up to 0.4 eV and the anion's p down by up to 0.6 in the five where those were compared, while another choice of orbitals often changes a share by 10 to 60% of itself."}, "notes": ["Our DFT code projects the states on free atoms' orbitals, made orthogonal by Löwdin's method, and our own script averages over energy, so counts and shares are approximate.", "A shell's centre is the mean energy of the middle 80% of its filled states, over all its element's atoms, and its marks are the means around their 10% and 90% points. Its count includes its share of the bonds, so a formally empty shell has one too.", "What a shell has below the lowest energy that is counted, as in the 2s bands of N, O and F, is left out, so its count can be short.", "Energies are from the valence-band top, and states are counted down to −12 eV, or −17 for Ba 5p and Pb 6s. A shell may have gaps between its marks, so its centre is a mean and needn't be a level. Weight in a distant band can pull a mark far out, and the centre too.", "The U lowers the filled states of the shell that it acts on and raises the empty ones, so these figures depend on its size.", "The shares of the highest filled and the lowest empty state are means over any states that are degenerate with them. Those within 0.3 eV can differ, since a flatter band nearby can outweigh that state.", "The rest of the states lies in shells that aren't named, such as most elements' outer s, or in no orbital, as between the atoms. Most metals' empty p shells aren't projected on, so their neighbours' counts and shares take in part of that weight.", "The empty d shell of Ba is projected on for the shares, and not for the counts.", "The d shell of Ba is wide enough to take in part of the neighbours' states, so its weight in the filled states can be too high.", "These states are calculated without spin–orbit coupling, which would split Ba 5p and Pb 6p.", "The remaining notes are on the crystal's structure and ground state.", "In our tests on five chlorides and bromides, the gap in r²SCAN with a U was up to 1.5 eV too narrow. We have tested no fluoride, whose gap may be several eV too narrow.", "r²SCAN+U can choose the wrong magnetic order, or give one to a crystal that really has none.", "Where Cu is beyond divalent, the gap and the moments can be false: r²SCAN with a U gave both to LaCuO₃, whose films are paramagnetic metals (Wang et al., arXiv:2504.07369, 2025)."], "caution": "The crystal's structure or ground state is in some doubt; see the notes after the results.", "values": {"filled_shells": {"Ba 5p": {"electrons_per_atom": 5.9, "centre_eV": -9.42, "lower_mark_eV": -9.4, "upper_mark_eV": -7.7}, "Pb 6s": {"electrons_per_atom": 1.9, "centre_eV": -4.08, "lower_mark_eV": -6.4, "upper_mark_eV": -0.1}, "Pb 6p": {"electrons_per_atom": 0.6, "centre_eV": -3.33, "lower_mark_eV": -4.8, "upper_mark_eV": -1.7}, "Cu 3d": {"electrons_per_atom": 9.1, "centre_eV": -2.83, "lower_mark_eV": -4.9, "upper_mark_eV": -1.1}, "F 2p": {"electrons_per_atom": 5.7, "centre_eV": -2.59, "lower_mark_eV": -4.5, "upper_mark_eV": -1.2}}, "shares_within_0.3_eV_of_the_valence_band_top_percent": {"F 2p": 60, "Pb 6s": 25, "Cu 3d": 12, "the rest": 3}, "shares_within_0.3_eV_of_the_conduction_band_bottom_percent": {"Cu 3d": 74, "F 2p": 20, "Pb 6p": 1, "the rest": 3}, "shares_of_the_highest_filled_state_percent": {"F 2p": 61, "Pb 6s": 24, "Cu 3d": 14, "the rest": 2}, "shares_of_the_lowest_empty_state_percent": {"Cu 3d": 75, "F 2p": 19, "Pb 6p": 2, "the rest": 3}}, "structure": {"cell": {"a": 5.845, "c": 10.883}, "sites": [["Ba", "2a", 0, 0, 0], ["Pb", "2b", 0, 0, 0.5], ["Cu", "4d", 0, 0.5, 0.25], ["F", "16k", 0.1566, 0.3276, 0.3708]], "relaxed_in": "r²SCAN+U (U = 3 eV on Cu)", "starting_structure": "a calculated one, made by putting other elements into a structure from the Materials Project or the Crystallography Open Database and relaxing it with the learned potential PET-OMat"}, "ground_state": {"method": "r²SCAN+U", "program": "our DFT code", "energy_above_hull_meV_per_atom": 21, "magnetic_order": "antiferromagnetic", "kind_of_order_is_decided_in_this_method": false}, "notes_on_the_results": {"notes": ["The highest energy at which Ba 5p holds most of the states is −9.35 eV, and the next band begins 2.90 eV above that.", "The remaining notes are on the crystal's structure and ground state.", "The magnetic order is undecided, since the lowest states are too close to rank with confidence.", "The gap depends on the order: in r²SCAN+U and on the same k-points, another state, with a net moment of 2.0 μB per formula unit, has a gap that is 0.26 eV narrower.", "The electrons with a U may settle in several states, and this is the lowest that a search found in this cell."]}, "run_times": {"this_property": ["Our DFT code, r²SCAN+U single point with density of states, 2 runs (24 atoms, 75 k-points, 500-point k-mesh for the density of states, spin-polarised): 64 s to 2.5 min each on 16 vCPUs.", "Of these, the runs added for the analysis of the shells (methods run: r²SCAN+U) used 41 vCPU-minutes.", "Of these, the runs added for the analysis of the band edges (methods run: r²SCAN+U) used 17 vCPU-minutes.", "A calculation may also rest on runs that weren't added for it."]}}